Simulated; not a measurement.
{"formula": "LaY3N4", "space_group": "P2/c", "property": "orbital make-up of the electronic states", "method": {"name": "r²SCAN, with Löwdin's projections of the states", "program": "our DFT code", "known_error": "In our tests on 61 crystals, our DFT code and VASP agreed within 0.05 eV on a centre and 1 point on a share nine times in ten, but another choice of orbitals often changes a share by 10 to 60% of itself, and typically moves a centre by 0.1 eV, or by 0.3 for an early metal's d and 0.7 for a metal's p."}, "notes": ["Our DFT code projects the states on free atoms' orbitals, made orthogonal by Löwdin's method, and our own script averages over energy, so counts and shares are approximate.", "A shell's centre is the mean energy of the middle 80% of its filled states, over all its element's atoms, and its marks are the means around their 10% and 90% points. Its count includes its share of the bonds, so a formally empty shell has one too.", "What a shell has below the lowest energy that is counted, as in the 2s bands of N, O and F, is left out, so its count can be short.", "Energies are from the valence-band top, and states are counted down to −12 eV. A shell may have gaps between its marks, so its centre is a mean and needn't be a level. Weight in a distant band can pull a mark far out, and the centre too.", "The shares of the highest filled and the lowest empty state are means over any states that are degenerate with them. Those within 0.3 eV can differ, since a flatter band nearby can outweigh that state.", "The rest of the states lies in shells that aren't named, such as most elements' outer s, or in no orbital, as between the atoms. Most metals' empty p shells aren't projected on, so their neighbours' counts and shares take in part of that weight.", "The d shells of La and Y are wide enough to take in part of the neighbours' states, so their weight in the filled states can be too high.", "The f shell of La is empty in the free atom, so its count is mixed in from other states, and its weight in the filled states depends much on the projection."], "structure": {"cell": {"a": 6.129, "b": 7.083, "c": 6.119, "beta": 109.52}, "sites": [["La", "2e", 0, 0.1265, 0.25], ["Y", "2e", 0, 0.6212, 0.25], ["Y", "2f", 0.5, 0.3769, 0.25], ["Y", "2f", 0.5, 0.8692, 0.25], ["N", "4g", 0.2522, 0.3808, 0.5077], ["N", "4g", 0.2628, 0.1343, 0.9966]], "relaxed_in": "r²SCAN", "starting_structure": "a calculated one from the Alexandria database"}, "values": {"filled_shells": {"La 5d": {"electrons_per_atom": 1.5, "centre_eV": -1.83, "lower_mark_eV": -3.7, "upper_mark_eV": -0.8}, "La 4f": {"electrons_per_atom": 0.2, "centre_eV": -1.2, "lower_mark_eV": -5.0, "upper_mark_eV": -0.3}, "Y 4d": {"electrons_per_atom": 1.5, "centre_eV": -1.77, "lower_mark_eV": -5.5, "upper_mark_eV": -0.7}, "N 2p": {"electrons_per_atom": 4.1, "centre_eV": -1.48, "lower_mark_eV": -2.7, "upper_mark_eV": -0.5}}, "shares_within_0.3_eV_of_the_valence_band_top_percent": {"N 2p": 83, "Y 4d": 6, "La 4f": 3, "La 5d": 3, "the rest": 5}, "shares_within_0.3_eV_of_the_conduction_band_bottom_percent": {"Y 4d": 60, "La 5d": 29, "N 2p": 9, "La 4f": 1, "the rest": 1}, "shares_of_the_highest_filled_state_percent": {"N 2p": 91, "La 4f": 5, "the rest": 3}, "shares_of_the_lowest_empty_state_percent": {"Y 4d": 69, "La 5d": 29, "N 2p": 2}}, "ground_state": {"method": "r²SCAN", "program": "our DFT code", "energy_above_hull_meV_per_atom": 44, "magnetic_order": "none"}, "notes_on_the_results": {"notes": ["The remaining notes are on the crystal's structure and ground state.", "At its size, the gap in r²SCAN is typically 20 to 40% too narrow, by our tests, and can be under half the real one."]}, "run_times": {"this_property": ["Our DFT code, r²SCAN single point with density of states (16 atoms, 100 k-points, 800-point k-mesh for the density of states): 31 s on 16 vCPUs (AMD EPYC)."]}}